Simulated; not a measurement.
{"formula": "Bi2Ta6O19", "space_group": "P6_3/mcm", "property": "orbital make-up of the electronic states", "method": {"name": "r²SCAN, with Löwdin's projections of the states", "program": "our DFT code", "known_error": "In our tests on 61 crystals, our DFT code and VASP agreed within 0.05 eV on a centre and 1 point on a share nine times in ten, but another choice of orbitals often changes a share by 10 to 60% of itself, and typically moves a centre by 0.1 eV, or by 0.3 for an early metal's d and 0.7 for a metal's p."}, "notes": ["Our DFT code projects the states on free atoms' orbitals, made orthogonal by Löwdin's method, and our own script averages over energy, so counts and shares are approximate.", "A shell's centre is the mean energy of the middle 80% of its filled states, over all its element's atoms, and its marks are the means around their 10% and 90% points. Its count includes its share of the bonds, so a formally empty shell has one too.", "What a shell has below the lowest energy that is counted, as in the 2s bands of N, O and F, is left out, so its count can be short.", "Energies are from the Fermi level, and states are counted down to −12 eV, or −17 for Bi 6s. A shell may have gaps between its marks, so its centre is a mean and needn't be a level. Weight in a distant band can pull a mark far out, and the centre too.", "Densities of states are of both spins, and are converged to about 5%, except beside narrow peaks and in dips. Those at the Fermi level are averaged over about 0.1 eV, so beside a steep edge they take in its tail.", "The rest of the states lies in shells that aren't named, such as most elements' outer s, or in no orbital, as between the atoms. Most metals' empty p shells aren't projected on, so their neighbours' counts and shares take in part of that weight.", "These states are calculated without spin–orbit coupling, which would split Bi 6p and Ta 5d."], "caution": "The crystal's structure or ground state is in some doubt; see the notes after the results.", "values": {"filled_shells": {"Bi 6s": {"electrons_per_atom": 1.5, "centre_eV": -8.74, "lower_mark_eV": -10.7, "upper_mark_eV": -0.8}, "Bi 6p": {"electrons_per_atom": 1.1, "centre_eV": -4.81, "lower_mark_eV": -6.2, "upper_mark_eV": -2.9}, "Ta 5d": {"electrons_per_atom": 2.3, "centre_eV": -4.74, "lower_mark_eV": -6.5, "upper_mark_eV": -2.6}, "O 2p": {"electrons_per_atom": 4.9, "centre_eV": -3.4, "lower_mark_eV": -6.1, "upper_mark_eV": -1.5}}, "states_at_the_fermi_level_per_eV_per_atom": 0.011, "mean_states_per_eV_per_atom_in_ranges_from_the_fermi_level": {"−1.5 to 0 eV": 0.29, "−0.3 to 0 eV": 0.032, "0 to 0.3 eV": 0.039, "0 to 1.5 eV": 0.049}, "shares_at_the_fermi_level_percent": {"O 2p": 66, "Bi 6s": 25, "Ta 5d": 4, "Bi 6p": 1, "the rest": 4}, "states_at_the_fermi_level_per_eV_per_atom_of_its_element": {"Bi 6s": 0.038, "Bi 6p": 0.001, "Ta 5d": 0.002, "O 2p": 0.011}}, "structure": {"cell": {"a": 6.274, "c": 20.36}, "sites": [["Bi", "4d", "1/3", "2/3", 0], ["Ta", "12k", 0.3558, 0, 0.1574], ["O", "6g", 0.4011, 0, 0.25], ["O", "8h", "1/3", "2/3", 0.1497], ["O", "12k", 0.2422, 0, 0.6554], ["O", "12k", 0.4015, 0, 0.0581]], "relaxed_in": "r²SCAN", "starting_structure": "a calculated one from the Materials Project"}, "ground_state": {"method": "r²SCAN", "program": "our DFT code", "energy_above_hull_meV_per_atom": 37, "magnetic_order": "none"}, "notes_on_the_results": {"notes": ["Within 1.5 eV of the Fermi level the density of states, per eV and atom and averaged over about 0.1 eV, is highest (1.37) at −1.45 eV. It stays above half of that from −1.68 to −1.27 eV, which reaches beyond those 1.5 eV. Within 1.5 eV of the Fermi level it is lowest (0.000) at the upper end of that range.", "The remaining notes are on the crystal's structure and ground state.", "The ground state's bands, in r²SCAN, touch or overlap only slightly, and that functional can close a real gap."]}, "run_times": {"this_property": ["Our DFT code, r²SCAN single point with density of states (54 atoms, 108 k-points, 576-point k-mesh for the density of states): 1.7 min on 16 vCPUs (AMD EPYC)."]}}